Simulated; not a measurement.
{"material": "amorphous Ge₄₅Sb₂₅Te₃₀", "family": "infrared chalcogenide glasses", "design": {"base": "Ge", "second": "Te", "second_percent": 30, "third": "Sb", "third_percent": 25, "fourth": null, "fourth_percent": 0}, "nominal_atomic_percent": {"Ge": 45.0, "Sb": 25.0, "Te": 30.0}, "method": "One cell of this glass, which learned potentials quenched from the melt and DFT then relaxed. One cell's values scatter about the glass's. The melts were cooled under a load, which was chosen to bring six trial glasses near their measured densities. So fast a quench leaves more disorder than a real glass has, and the composition may really crystallise or unmix. VASP then calculated the cells in r²SCAN+rVV10 at one k-point, without spin. A cell counts as relaxed if no force is over 0.15 eV/Å. A learned potential proposes how the ions follow a strain or a field, and directions in which it slides are pinned. That can leave one cell's modulus a fifth too high. The moduli are Voigt's averages, an upper bound. Neighbours are counted within 0.4 Å of the sum of their covalent radii but not across four-membered rings, and their means are over the atoms. The mean bond length averages each kind of bond's median. The formation energy is from the elements' crystals and molecules, whose runs had their own cutoff and k-meshes, with no correction. The electrons' responses are plain r²SCAN's. The spectrum is of independent electrons on a finer mesh, with the empty bands raised by HSE06's shift. Tauc's line is fitted where α is 100,000 to 400,000 per cm. The index is at 1550 nm, from that spectrum alone. The index leaves out the defects' absorption, below the Tauc gap or under 0.25 eV in r²SCAN. A nearly gapless cell's index can be a fifth from the others'.", "check_against_measurements": {"summary": "Against measurements on chalcogenide films and glasses, this method's mean error, and its root-mean-square error in a change, were: density 3% low and 4% (32 cases, and 1 with no value); Young's modulus 14% low and 20% (32 cases); index 7% high and 11% (18 cases); dielectric constant κ 4% high and 24% (8 cases, and 2 with no value); Tauc gap 22% low and 29% (27 cases). Over amorphous materials of all sorts, they were 1% high and 2% for 50 bond lengths, and 1% high and 13% for 53 coordination numbers. Between like materials the Tauc gap did no better than predicting no change. There were too few cases to judge dielectric constant κ. No formation energy or thermal conductivity was compared.", "properties": {"density": {"bar": "met", "least_change_taken_as_resolved": "10%"}, "Young's modulus": {"bar": "missed, with an error in a change of 20%, against a bar of 13% and 44% for predicting no change", "least_change_taken_as_resolved": "22%"}, "refractive index": {"bar": "missed, with an error in a change of 11%, against a bar of 3.5% and 22% for predicting no change", "least_change_taken_as_resolved": "13%"}, "mean bond length": {"bar": "missed, with an error in a change of 2.7% among films, against a bar of 2% and 22% for predicting no change", "least_change_taken_as_resolved": "4%"}, "mean coordination number": {"bar": "missed, with an error in a change of 13% (15% among films), against a bar of 10% and 69% for predicting no change", "least_change_taken_as_resolved": "17%"}}, "failed": {"Tauc gap, between like materials": "an error in a change of 29%, against a bar of 9% and 24% for predicting no change"}}, "atoms_in_the_cell": {"Ge": 44, "Sb": 24, "Te": 29}, "density_g_per_cm3": 5.669, "youngs_modulus_gpa": 36.324, "mean_coordination": 3.175, "mean_bond_length_angstrom": 2.654, "formation_energy_ev_per_atom": 0.101, "refractive_index": 5.244, "tauc_gap_ev": 0.254, "bulk_modulus_gpa": 26.249, "shear_modulus_gpa": 14.308, "hse06_gap_between_levels_at_gamma_ev": 0.52, "failures": ["It gave no response to a field. Its gap in r²SCAN is under 0.25 eV, which is too narrow for a finite field."], "structure_from_the_learned_potential": {"cubic_cell_side_angstrom": 14.209, "positions_angstrom": {"Ge": [[3.435, 3.05, 1.309], [11.322, 3.692, 5.495], [7.554, 10.433, 10.781], [0.152, 10.777, 9.915], [4.965, 5.187, 3.649], [11.753, 10.669, 1.823], [10.684, 4.35, 9.651], [1.367, 3.763, 8.669], [9.512, 4.012, 13.334], [1.407, 12.233, 11.522], [0.4, 11.893, 13.755], [9.936, 0.679, 8.04], [8.665, 3.713, 10.941], [12.488, 10.691, 13.66], [6.135, 12.519, 7.22], [3.667, 11.871, 12.613], [9.012, 0.048, 5.775], [6.641, 12.386, 2.508], [5.273, 10.504, 3.276], [11.807, 13.384, 8.72], [4.36, 4.493, 9.875], [7.366, 6.733, 6.873], [8.646, 5.493, 3.053], [12.712, 3.907, 10.998], [10.133, 1.831, 4.441], [6.579, 0.428, 5.959], [6.802, 6.608, 4.367], [13.288, 8.838, 6.0], [7.228, 7.094, 9.462], [10.531, 5.817, 4.618], [9.763, 7.222, 6.482], [0.283, 10.707, 7.454], [2.406, 1.748, 9.72], [6.594, 5.19, 10.981], [11.159, 2.863, 7.786], [2.822, 10.37, 3.065], [0.931, 0.407, 11.144], [10.823, 6.521, 8.572], [12.009, 12.81, 4.892], [1.821, 10.209, 0.737], [2.948, 2.789, 13.11], [4.03, 3.453, 5.154], [8.61, 5.889, 0.464], [0.437, 5.461, 10.3]], "Sb": [[13.096, 8.268, 12.701], [8.148, 2.884, 3.025], [5.941, 0.595, 3.385], [2.869, 10.388, 6.865], [11.642, 10.98, 9.822], [13.835, 3.033, 4.823], [7.646, 12.574, 14.153], [2.198, 4.975, 6.42], [5.556, 2.588, 7.218], [6.196, 6.31, 13.54], [13.738, 2.106, 7.554], [8.713, 11.862, 4.163], [10.028, 8.038, 14.124], [10.544, 11.896, 12.301], [3.18, 1.469, 3.479], [3.384, 6.704, 2.153], [13.766, 13.264, 6.914], [3.961, 12.308, 8.744], [9.381, 1.877, 0.671], [0.95, 13.993, 1.072], [5.817, 4.115, 1.331], [12.678, 1.02, 10.466], [10.197, 8.718, 2.72], [0.51, 1.854, 13.312]], "Te": [[5.482, 8.973, 9.966], [2.785, 5.237, 12.087], [12.055, 4.482, 13.459], [3.937, 9.483, 13.616], [2.164, 8.144, 4.268], [3.054, 0.505, 7.516], [6.0, 12.531, 11.627], [3.908, 6.568, 7.97], [3.665, 13.406, 0.581], [1.146, 8.648, 10.989], [6.873, 1.176, 13.934], [0.326, 8.079, 0.91], [2.573, 12.315, 4.801], [7.973, 4.159, 6.771], [10.745, 9.621, 6.339], [4.503, 1.666, 11.311], [7.659, 9.445, 13.598], [13.627, 11.166, 3.544], [9.583, 8.091, 10.301], [8.295, 11.952, 8.518], [1.445, 4.623, 1.865], [12.427, 0.891, 3.385], [8.327, 1.154, 10.123], [6.422, 8.352, 2.39], [10.301, 12.868, 1.832], [6.372, 10.349, 5.696], [12.38, 6.986, 3.276], [11.636, 0.2, 12.962], [13.313, 6.77, 7.958]]}}, "structure_relaxed_by_dft": {"cubic_cell_side_angstrom": 14.221, "positions_angstrom": {"Ge": [[3.404, 2.997, 1.394], [11.382, 3.748, 5.595], [7.72, 10.546, 10.785], [0.158, 10.827, 9.932], [4.952, 5.142, 3.589], [11.721, 10.645, 1.889], [10.676, 4.253, 9.613], [1.916, 3.872, 8.927], [9.461, 3.951, 13.241], [1.396, 12.264, 11.563], [0.405, 11.904, 13.797], [9.917, 0.578, 7.947], [8.595, 3.653, 10.843], [12.502, 10.675, 13.719], [6.15, 12.538, 7.089], [3.684, 11.907, 12.591], [9.05, 0.159, 5.635], [6.644, 12.429, 2.598], [5.309, 10.471, 3.313], [11.76, 13.354, 8.758], [4.112, 4.786, 10.089], [7.25, 6.732, 6.786], [8.775, 5.476, 2.939], [12.726, 3.925, 10.97], [10.252, 1.959, 4.367], [6.583, 0.476, 5.841], [6.855, 6.49, 4.236], [13.229, 8.876, 5.98], [7.17, 7.177, 9.386], [10.553, 5.845, 4.658], [9.68, 7.229, 6.489], [0.25, 10.842, 7.448], [2.383, 1.633, 9.83], [6.562, 5.284, 10.929], [11.236, 2.726, 7.797], [2.852, 10.334, 3.065], [0.853, 0.407, 11.274], [10.8, 6.436, 8.526], [12.036, 13.001, 4.895], [1.791, 10.168, 0.755], [2.814, 2.858, 13.2], [4.085, 3.432, 5.182], [8.6, 5.856, 0.358], [0.398, 5.491, 10.19]], "Sb": [[13.131, 8.269, 12.637], [8.22, 2.917, 3.0], [5.839, 0.697, 3.282], [2.818, 10.351, 6.894], [11.664, 10.927, 9.853], [13.926, 3.149, 4.883], [7.638, 12.501, 0.036], [2.228, 4.923, 6.464], [5.637, 2.57, 7.248], [6.134, 6.338, 13.575], [13.879, 2.168, 7.596], [8.829, 11.982, 4.237], [10.108, 8.01, 14.095], [10.516, 11.858, 12.324], [3.045, 1.458, 3.61], [3.3, 6.675, 2.152], [13.742, 13.428, 6.986], [4.059, 12.227, 8.734], [9.41, 1.863, 0.644], [0.998, 13.941, 1.165], [5.82, 4.02, 1.286], [12.631, 1.013, 10.487], [10.171, 8.64, 2.731], [0.388, 1.813, 13.462]], "Te": [[5.56, 9.174, 9.945], [2.608, 5.394, 12.395], [11.998, 4.55, 13.404], [3.913, 9.499, 13.582], [2.208, 8.131, 4.331], [3.084, 0.426, 7.618], [6.04, 12.593, 11.636], [3.865, 6.669, 7.992], [3.72, 13.505, 0.5], [1.144, 8.589, 10.817], [6.942, 1.094, 13.864], [0.33, 7.985, 0.836], [2.585, 12.28, 4.835], [7.974, 4.131, 6.666], [10.693, 9.619, 6.376], [4.473, 1.89, 11.381], [7.667, 9.299, 13.496], [13.56, 11.139, 3.701], [9.586, 7.854, 10.438], [8.297, 11.945, 8.42], [1.374, 4.601, 1.871], [12.61, 1.006, 3.385], [8.272, 1.098, 10.002], [6.446, 8.328, 2.377], [10.301, 12.878, 1.807], [6.364, 10.258, 5.733], [12.496, 7.116, 3.502], [11.65, 0.149, 12.942], [13.288, 6.543, 7.774]]}}, "run_times": ["melt and quench on a learned NEP in LAMMPS, and an anneal on PET-MAD-S 1.6, 6 runs (97 to 103 atoms): 783 to 1,374 s each on 4 vCPUs (AMD EPYC, Intel Xeon).", "r²SCAN+rVV10 relaxation in VASP, 6 runs (97 to 103 atoms): 366 to 1,130 s each on 16 vCPUs (AMD EPYC, Intel Xeon).", "r²SCAN response to a field in VASP, with no result, 3 runs: 85 to 90 s each on 16 vCPUs (AMD EPYC, Intel Xeon).", "r²SCAN+rVV10 elastic constants in VASP, 6 runs (97 to 103 atoms): 769 to 1,304 s each on 16 vCPUs (AMD EPYC, Intel Xeon).", "HSE06 levels in VASP, 4 runs (97 to 103 atoms): 165 to 256 s each on 16 vCPUs (AMD EPYC, Intel Xeon).", "r²SCAN optical spectrum in VASP, 4 runs (97 to 103 atoms): 386 to 613 s each on 16 vCPUs (AMD EPYC, Intel Xeon).", "r²SCAN response to a field in VASP (103 atoms): 3,960 s on 16 vCPUs (AMD EPYC).", "r²SCAN+rVV10 force constants in VASP (103 atoms): 377 s on 16 vCPUs (Intel Xeon)."]}